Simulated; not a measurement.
{"formula": "Sr4CoHfO8", "space_group": "Cmmm", "property": "a calculation that gave no result", "of": {"calculation": "magnetocrystalline anisotropy", "settings": {"functional": "r2SCAN", "self-consistent": false}}, "method": {"name": "magnetocrystalline anisotropy, for the crystal as relaxed in r²SCAN+U (U = 2.3 eV on Co)", "program": "dft"}, "notes": ["The remaining notes are on the crystal's structure and ground state.", "In our tests on oxides, the gap in r²SCAN with a U missed measured ones by 0.5 eV on average, and was about as often too wide as too narrow.", "r²SCAN+U can choose the wrong magnetic order, or give one to a crystal that really has none."], "structure": {"cell": {"a": 5.511, "b": 12.656, "c": 5.507}, "sites": [["Sr", "4i", 0, 0.3529, 0], ["Sr", "4j", 0, 0.1439, 0.5], ["Co", "2a", 0, 0, 0], ["Hf", "2c", 0.5, 0, 0.5], ["O", "4i", 0, 0.1541, 0], ["O", "4j", 0, 0.3354, 0.5], ["O", "8o", 0.2398, 0, 0.2382]], "relaxed_in": "r²SCAN+U (U = 2.3 eV on Co)", "starting_structure": "a guess, made by putting other elements into another crystal's structure, and relaxing or resizing it with learned potentials"}, "ground_state": {"method": "r²SCAN+U", "program": "dft", "energy_above_hull_meV_per_atom": 5, "magnetic_order": "antiferromagnetic"}, "notes_on_the_results": {"notes": ["The anisotropy is not settled, since second variation comes out unstable, and self-consistent runs alone aren't made for an order of so low a symmetry. The finest k-mesh has 36 points, with a smearing of 0.05 eV. An unstable response may be the method's fault, or the calculated collinear order may be no minimum."]}, "run_times": {"this_calculation": ["r²SCAN single point with force-theorem magnetic anisotropy, stopped by an error, 3 runs (28 atoms, 24 k-points, spin-polarised): 66 s to 4.3 min each on 16 vCPUs (AMD EPYC), summing to 9.5 min.", "r²SCAN single point, 2 runs (28 atoms, spin-polarised): 53 s (24 k-points) and 61 s (36 k-points) on 16 vCPUs (AMD EPYC).", "pymatgen, Ewald sums of magnetic dipoles: 1 s on 4 vCPUs (Intel Xeon).", "Together these used 3.0 vCPU-hours."]}}